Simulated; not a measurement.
{"formula": "CsVO3", "space_group": "Pbcm", "property": "dielectric response", "method": {"name": "r²SCAN perturbation theory, at 0 K", "program": "dft", "known_error": "In our tests against measurements, in r²SCAN, electronic permittivities under 5, in transition metals' compounds, were typically 10% off (4 crystals), and static ones under 20 were 4% off (85, mostly measured at room temperature)."}, "notes": ["The indices and the reflectance, at normal incidence, hold well below the gap and above the vibrations, and the polarisability is by Clausius and Mossotti's relation. A single permittivity is a mean over directions, and the single index and the reflectance follow from the mean electronic permittivity. The principal indices are listed lowest first, and the birefringence is their spread.", "Tensors have x along a and y in the plane of a and b, and a Born tensor is that of the atom at its site's listed position, with a row for each direction of the field. An element's sites are numbered in the structure's order.", "The listed frequencies are harmonic, at Γ and transverse, with each degenerate set given once. Stability away from Γ wasn't calculated.", "The remaining notes are on the crystal's structure and ground state.", "In a chromate or an alkali metal's vanadate, the gap in r²SCAN can be too wide, as four were by 15 to 23% in our tests."], "caution": "The crystal's structure or ground state is in some doubt; see the notes after the results.", "values": {"static_permittivity": 7.29, "electronic_permittivity": 3.08, "ionic_permittivity": 4.2, "refractive_index": 1.76, "principal_refractive_indices": [1.712, 1.752, 1.802], "birefringence": 0.089, "reflectance_below_the_gap": 0.075, "electronic_polarisability_Å3_per_formula_unit": 9.5, "static_permittivity_tensor": [[6.69, 0, 0], [0, 6.2, 0], [0, 0, 8.96]], "electronic_permittivity_tensor": [[2.93, 0, 0], [0, 3.07, 0], [0, 0, 3.25]], "born_charges_e": [{"site": "Cs", "mean": 1.39, "tensor": [[1.45, -0.13, 0], [0.06, 1.45, 0], [0, 0, 1.27]]}, {"site": "V", "mean": 3.67, "tensor": [[3.14, 0.27, 0], [-0.21, 3.38, 0], [0, 0, 4.5]]}, {"site": "O1", "mean": -2.19, "tensor": [[-0.86, 0, 0], [0, -1.76, -1.5], [0, -2.01, -3.96]]}, {"site": "O2", "mean": -1.41, "tensor": [[-2.44, 0.28, 0], [0.35, -0.84, 0], [0, 0, -0.94]]}, {"site": "O3", "mean": -1.46, "tensor": [[-1.28, 0.91, 0], [0.86, -2.22, 0], [0, 0, -0.88]]}], "infrared_active_frequencies_cm-1": [54, 66, 72, 85, 94, 97, 102, 131, 219, 230, 243, 335, 340, 363, 383, 481, 687, 860, 924, 934, 945, 986], "permittivity_that_each_adds": [0.1, 1.19, 0.55, 0.02, 0.54, 0.7, 0.0, 0.0, 0.01, 0.0, 0.01, 0.12, 0.01, 0.0, 0.02, 0.02, 0.58, 0.16, 0.02, 0.14, 0.03, 0.0], "other_optical_frequencies_cm-1": [35, 41, 42, 46, 59, 65, 70, 83, 90, 92, 98, 111, 112, 126, 128, 184, 222, 223, 234, 243, 335, 336, 336, 348, 360, 383, 480, 529, 531, 687, 896, 933, 938, 973, 976], "highest_polar_longitudinal_frequency_cm-1": 999}, "structure": {"cell": {"a": 5.458, "b": 12.305, "c": 5.783}, "sites": [["Cs", "4d", 0.0859, 0.0977, 0.25], ["V", "4d", 0.4494, 0.8279, 0.25], ["O", "4c", 0.4588, 0.25, 0], ["O", "4d", 0.1514, 0.8471, 0.25], ["O", "4d", 0.4102, 0.4451, 0.25]], "relaxed_in": "r²SCAN", "starting_structure": "a measured one from the Crystallography Open Database"}, "ground_state": {"method": "r²SCAN", "program": "dft", "energy_above_hull_meV_per_atom": 0, "magnetic_order": "none"}, "notes_on_the_results": {"notes": ["Of the 4.20 that the ions add to the mean permittivity, 1.19 comes from the vibration at 66 cm⁻¹ (kinetic energy 42% O, 36% Cs and 21% V), 0.70 from that at 97 cm⁻¹ (42% Cs, 30% O and 28% V) and 0.58 from that at 687 cm⁻¹ (81% O and 19% V). The polar vibrations' mean frequency, weighted by what each adds and taken over inverse squares, is 88 cm⁻¹.", "The lowest optical vibration's kinetic energy is 70% Cs, 16% V and 15% O, and the highest one's 78% O and 22% V.", "The structure's symmetry forbids piezoelectricity.", "The remaining notes are on the crystal's structure and ground state.", "Learned potentials relaxed some other structures of this formula and put them higher, and DFT didn't calculate them, so one may still be lower."]}, "run_times": {"this_property": ["r²SCAN DFPT Γ-point phonons, permittivity and Born charges with their ground state (20 atoms, 24 k-points, further k-points of its own for the field's response): 36 s on 16 vCPUs (AMD EPYC)."]}}